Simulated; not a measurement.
{"formula": "Ba2HfSe2S2", "space_group": "I4/mmm", "property": "point defect", "of": {"defect": "Se on S's site"}, "method": {"name": "HSE06 supercell at one k-point, with the atoms held where r²SCAN+rVV10 left them after a search in PBEsol, and corrected for its size", "program": "VASP 6.6.1, with our DFT code for the band gap and the permittivities, and pydefect 0.10.1 for the correction"}, "notes": ["Charges from +2 to −2 were calculated, in a supercell of 56 atoms whose images lie 9.9 Å apart. There, at one mean-value k-point, away from Γ, VASP relaxed 14 defect structures with PBEsol, and then, with r²SCAN+rVV10, the best at each charge that the defect held. A relaxation stops, often at its first step in the second functional, once it is predicted to gain under 4 meV more in the first or 8 meV in the second, and that gain is counted. One that runs out of steps may have up to 50 meV left. The size correction (after Kumagai and Oba) uses a static permittivity of 17 to 30 by axis.", "An electron that might trap itself beside it wasn't sought. Only the nearest neighbours are listed, so longer bonds may be left out.", "The remaining notes are on the crystal's structure and ground state.", "With spin–orbit coupling a gap in r²SCAN+rVV10 is usually too narrow, so it needn't be nearer the real one than the gap without."], "caution": "Some of these results are doubtful; see the notes after them.", "structure": {"cell": {"a": 4.939, "c": 16.352}, "sites": [["Ba", "4e", 0, 0, 0.3611], ["Hf", "2a", 0, 0, 0], ["Se", "4e", 0, 0, 0.1644], ["S", "4c", 0, 0.5, 0]], "relaxed_in": "r²SCAN+rVV10", "starting_structure": "a calculated one from the Alexandria database"}, "values": {"host_band_gap_eV": 1.41, "stable_charges": null, "transition_levels": [{"charges": "+2/0", "above_valence_band_eV": null, "below_conduction_band_eV": null}]}, "ground_state": {"method": "r²SCAN+rVV10", "program": "our DFT code", "energy_above_hull_meV_per_atom": 0, "magnetic_order": "none"}, "notes_on_the_results": {"notes": ["VASP then ran HSE06 on four of the defect's structures and on the perfect cell, with the atoms held. Those are the states that were stable in r²SCAN or might become so, and the hybrid hasn't tested any other charge. The valence-band top is the perfect cell's highest level, moved by r²SCAN's step from its k-point to the true top, and the gap of 1.4 eV is HSE06's by our DFT code. These values leave out spin–orbit coupling, which narrows the ground state's gap by 0.11 eV.", "The study in r²SCAN has these doubts. At a charge of +1 no opposite charge draws the hole, and the perfect crystal may trap one about as deeply, as it did in about half of our other such cases. So that charge's energy and levels aren't settled. Whether a charge more positive than 0 is stable isn't known, since that turns on an energy that this method can't give. The hybrid ran only on its structures, so a level beside a charge of +1 isn't settled here either.", "As the Fermi level rises through the gap, the defect's charge seems to go from +2 to 0. (+2/0) isn't settled, and came out 0.21 eV above the valence-band top and 1.19 eV below the conduction-band bottom. It takes more than one electron at once (negative U), and there the charge +1 lies 0.16 eV higher. No negative state was found to be stable in the gap.", "Counting from the valence-band top, the study from r²SCAN+rVV10's energies, in the same gap, has (+2/+1) at 0.02 eV; (+1/0) at 0.20 eV. That study's energy at a charge of +1 isn't plain r²SCAN's, whose self-interaction tends to spread a carrier. The trapped hole's energy is taken from its orbital, as calculated in the same structure without that carrier. Not all of that study's levels are settled.", "At a charge of 0, it has 2 Hf at 2.53 Å and 4 Ba at 3.37 to 3.40 Å, where S had 2 Hf at 2.47 Å and 4 Ba at 3.36 Å. At a charge of +2, it has 1 Se at 2.46 Å, 2 Hf at 2.59 to 2.67 Å and 2 Ba at 3.37 to 3.44 Å, where S had 2 Hf at 2.47 Å and 4 Ba at 3.36 Å (of which 2 Ba are now 3.68 to 3.76 Å away), and lies 0.4 Å off the site, and one Se atom has moved 0.9 Å towards the defect's site.", "That near the valence-band top, and at so high a charge, (+2/0) may not lie in the gap at all, given the error of the correction for the cell's size.", "The remaining notes are on the crystal's structure and ground state.", "At its size, the gap in r²SCAN+rVV10 is typically 20 to 40% too narrow, by our tests, and can be under half the real one."], "on_the_method": {"known_error": "This sort of defect wasn't checked systematically, but donors' levels deeper than 0.1 eV were 0.3 eV from measured ones on average, and anion vacancies' 0.5 eV."}}, "run_times": {"this_property": ["Our DFT code, r²SCAN single point, 2 runs (7 atoms): 9 s (75 k-points) and 11 s (243 k-points) on 4 vCPUs (AMD EPYC).", "Our DFT code, r²SCAN single point with band energies, 2 runs (7 atoms, 147 k-points): 10 s (bands at 7 k-points) and 16 s (bands at 65 k-points) on 4 vCPUs (AMD EPYC).", "Our DFT code, HSE06 single point with band energies (7 atoms, 72 k-points, bands at 1 k-point): 33 s on 16 vCPUs (AMD EPYC).", "Our DFT code, r²SCAN single point with band energies (7 atoms, 147 k-points, bands at 4 k-points): 15 s on 4 vCPUs (Intel Xeon).", "Our DFT code, r²SCAN DFPT Γ-point phonons, permittivity and Born charges with their ground state (7 atoms, 147 k-points, further k-points of its own for the field's response): 24 s on 16 vCPUs (AMD EPYC).", "pydefect, finite-size charge corrections, 23 runs: 2 to 6 s each on 4 vCPUs, summing to 70 s.", "Its runs, timed or not, include those on the perfect crystal, and the semilocal search for the defect's structures."]}}